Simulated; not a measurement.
{"formula": "NH4NO3", "space_group": "P-42_1m", "property": "effective masses", "method": {"name": "r²SCAN+rVV10 without spin–orbit coupling or phonons, as the bare bands' conductivity masses, averaged over each edge's carriers at 300 K", "program": "The DFT code and BoltzTraP2 26.3.1"}, "notes": ["A carrier's mass is the harmonic mean over directions.", "The distance to the next band is the least at one k-point, among the states within 0.1 eV of the edge.", "The remaining notes are on the crystal's structure and ground state.", "In a crystal of molecules, the gap in r²SCAN+rVV10 was typically 35 to 45% narrower than by G₀W₀ in our tests."], "caution": "Some of these results are doubtful; see the notes after them.", "values": {"electron_mass_mₑ": 2.4, "electron_masses_by_direction_mₑ": {"in the ab plane": 2.7, "along c": 1.9}, "electron_density_of_states_mass_mₑ": 3.6, "effective_density_of_conduction_states_at_300_K_per_cm3": 1.7e+20, "conduction_bottom_at": "M", "distance_to_the_next_conduction_band_eV": 0.0, "hole_mass_mₑ": 6.3, "hole_masses_by_direction_mₑ": {"in the ab plane": 34, "along c": 2.4}, "hole_density_of_states_mass_mₑ": 15, "effective_density_of_valence_states_at_300_K_per_cm3": 1.4e+21, "valence_top_at": "A", "distance_to_the_next_valence_band_eV": 0.0}, "structure": {"cell": {"a": 5.568, "c": 4.716}, "sites": [["N", "2a", 0, 0, 0], ["N", "2c", 0, 0.5, 0.4553], ["H", "8f", 0.0256, 0.1482, 0.8737], ["O", "2c", 0, 0.5, 0.1923], ["O", "4e", 0.3615, 0.8615, 0.4121]], "relaxed_in": "r²SCAN+rVV10", "starting_structure": "a calculated one from the Materials Project"}, "ground_state": {"method": "r²SCAN+rVV10", "program": "dft", "energy_above_hull_meV_per_atom": 209, "magnetic_order": "none"}, "notes_on_the_results": {"notes": ["Two bands meet at the conduction bottom, to within 5 meV.", "Two bands meet at the valence top, to within 5 meV.", "The remaining notes are on the crystal's structure and ground state.", "Another structure of this formula, one from the Materials Project in space group P1, made of separate H₂O and N₂O groups, lies 97 meV per atom below the crystal."], "on_the_method": {"known_error": "We have no test on crystals of molecules or on bands as narrow as its holes', whose masses depend strongly on the functional, and whose real carriers often hop as small polarons."}}, "run_times": {"this_property": ["r²SCAN+rVV10 single point with band energies, 2 runs (18 atoms, 72 k-points): 19 s (bands at 31 k-points) and 20 s (bands at 48 k-points) on 4 vCPUs (Intel Xeon).", "r²SCAN+rVV10 single point with band energies, 3 runs (18 atoms, 72 k-points): from 5 s to 28 s (both of those: bands at 320 k-points) on 16 vCPUs, summing to 39 s.", "BoltzTraP2, band interpolation and Boltzmann transport (18 atoms, 4 bands, 227 irreducible k-points): 5 s on 4 vCPUs (AMD EPYC).", "Together these used 13 vCPU-minutes."]}}